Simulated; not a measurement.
{"formula": "V3Co3Ga2", "space_group": "R3m", "property": "plasma frequency and Fermi velocity", "method": {"name": "r²SCAN", "program": "The DFT code and BoltzTraP2 26.3.1", "known_error": "In our tests on 28 metals, its plasma frequencies missed the measured ones by 13% in the median and were mostly too high, most of all in the magnets Fe and FeSn, at 1.7 and 2.6 times the measured."}, "notes": ["BoltzTraP2 interpolated the bands from 338 irreducible k-points. The sums over the Fermi surface are at 300 K, without spin–orbit coupling. The plasma frequency is Drude's, unscreened. All electrons are taken to have one mean free path λ, which isn't calculated. Correlations that make electrons heavier are left out.", "These are the figures of the magnetic order that is given, and can change much with that order.", "The remaining notes are on the crystal's structure and ground state.", "r²SCAN puts the magnetic metals Cr, Fe and Co too low in energy beside many of their compounds, so one that has been made can seem unstable, most of all where that element is among its competing phases.", "r²SCAN can give a metal moments that are too large, or that the real one lacks, and can choose the wrong order.", "r²SCAN's large moments on V made several metals' volumes over 5% too large in our tests."], "values": {"plasma_frequency_eV": 1.14, "rms_fermi_velocity_1e5_m_per_s": 1.29, "resistivity_times_mean_free_path_1e-16_ohm_m2": 53.0, "lowest_plasma_frequency_eV": 0.3, "highest_plasma_frequency_eV": 1.38, "resistivity_times_mean_free_path_along_best_axis_1e-16_ohm_m2": 36.4, "resistivity_times_mean_free_path_along_worst_axis_1e-16_ohm_m2": 607}, "structure": {"cell": {"a": 4.107, "c": 20.147}, "sites": [["V", "3a", 0, 0, 0], ["V", "3a", 0, 0, 0.1262], ["V", "3a", 0, 0, 0.5035], ["Co", "3a", 0, 0, 0.3772], ["Co", "3a", 0, 0, 0.6245], ["Co", "3a", 0, 0, 0.8711], ["Ga", "3a", 0, 0, 0.2538], ["Ga", "3a", 0, 0, 0.7453]], "relaxed_in": "r²SCAN", "starting_structure": "a calculated one from the Alexandria database"}, "ground_state": {"method": "r²SCAN", "program": "dft", "energy_above_hull_meV_per_atom": 67, "magnetic_order": "antiferromagnetic"}, "notes_on_the_results": {"notes": ["The plasma frequency is 1.38 eV in the ab plane and 0.30 along c, with a root mean square of 1.14. On their own k-mesh, these sums have 0.37 states per eV and atom at the Fermi level.", "The resistivity times λ is 36.4 × 10⁻¹⁶ Ω m² in the ab plane and 607 along c, with a harmonic mean of 53.0."]}, "run_times": {"this_property": ["r²SCAN single point with band energies, 5 runs (16 atoms, 432 k-points, spin-polarised): from 47 s (bands at 49 k-points) to 2.6 min (bands at 338 k-points) on 16 vCPUs, summing to 7.7 min.", "BoltzTraP2, band interpolation and Boltzmann transport, 3 runs (16 atoms, 12 bands): from 3 s (49 irreducible k-points) to 6 s (338 irreducible k-points) on 4 vCPUs (AMD EPYC), summing to 13 s.", "Together these used 2.1 vCPU-hours."]}}